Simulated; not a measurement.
{"formula": "SrZrO3", "space_group": "Pnma", "property": "Bader charges", "method": {"name": "r²SCAN, with Bader's analysis of the density", "program": "our DFT code", "known_error": "In our tests on over 100 crystals, our DFT code's and VASP's mean charges of an element differed by 0.01 e in the median, and by about 0.3 e at most, in perchlorates, where our DFT code's match a calculation with all the electrons."}, "notes": ["A Bader charge is not an oxidation state: in a salt it's usually smaller, and in an alloy it also counts how the atoms share the space.", "Our own script averages the atoms' charges, and gives any maximum of the density on a bond between two like atoms of a non-metal or metalloid to those atoms.", "The remaining notes are on the crystal's structure and ground state.", "The gap in r²SCAN is typically 20 to 30% too narrow, by our tests."], "values": {"mean_charges_e": {"Sr": 1.62, "Zr": 2.65, "O": -1.42}, "mean_basin_volumes_Å3": {"Sr": 16.4, "Zr": 9.9, "O": 14.4}}, "structure": {"cell": {"a": 5.84, "b": 8.209, "c": 5.793}, "sites": [["Sr", "4c", 0.0306, 0.25, 0.4933], ["Zr", "4a", 0, 0, 0], ["O", "4c", 0.4812, 0.25, 0.5745], ["O", "8d", 0.2145, 0.5393, 0.7143]], "relaxed_in": "r²SCAN", "starting_structure": "a measured one from the Crystallography Open Database"}, "ground_state": {"method": "r²SCAN", "program": "our DFT code", "energy_above_hull_meV_per_atom": 0, "magnetic_order": "none"}, "run_times": {"this_property": ["Our DFT code, r²SCAN single point with Bader charges (20 atoms, 150 k-points): 20 s on 4 vCPUs (AMD EPYC)."]}}